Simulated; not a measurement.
{"step": "Ir(CH2CHCHCH2)(Cp)* + O* → Ir(Cp)* + CH2CHCH(CH2)O*", "covered_by": "O*, 12 in the cell, or 7.4 a nm²", "abbreviations": {"Cp": "cyclopentadienyl, C5H5"}, "face": "Ir(111)", "about": "Part of a network of reactions for the thermal atomic layer deposition of Ir on itself. The slab was cut from the crystal at rev-vdW-DF2's lattice (a = 3.859 Å), and is 11.1 Å thick, with its lowest 67% of atoms held. In rev-vdW-DF2's tests of this slab with Cl, CO and an adatom, a finer k-mesh than the energies' moved an energy of adsorption by up to 0.02 eV (1.0%), a wider cell (where the site was the same) by 0.05 eV (2.3%), and more held layers by 0.06 eV (2.9%), where the percentages are of those energies' mean size.", "method": "Plane-wave PAW DFT in our DFT code. rev-vdW-DF2 made the structures and vibrations, from starts that learned potentials proposed, and r²SCAN+rVV10, optB88-vdW and RPBE are single points on those structures. optB88-vdW is close kin to rev-vdW-DF2, so their agreement shows little. RPBE has no dispersion, so it binds large fragments too weakly, to the slab and to each other. A star marks what is adsorbed. Energies are electronic, with no zero-point energy unless they say so. PET-MAD ran with D3 dispersion. The slab is Ir150, with its lowest 100 atoms held, in a cell of 1.61 nm² by 32.5 Å, with a dipole correction. Its k-mesh is 2×2 shifted for structures and 3×3 shifted for energies, which are extrapolated from a Gaussian smearing of 0.2 eV. Each energy had a search for lower electronic states. rev-vdW-DF2's also tested for a magnet, and the other methods have spin only where it found one. In a bond or a structure the slab's atoms are marked (s) and the layer's (l), and z is from the slab's highest atom under the layer alone. Atoms count as bonded within 1.22 times the sum of their covalent radii plus 0.1 Å, and hollows of different stacking aren't told apart. Wavenumbers are with the slab held still, so by the reduced mass the stretch of a bond to one of its atoms is too low, by up to about half where that atom is much the lighter. The layer is held still too, so the stretch of a heavy atom's bond to one of its light atoms can be several times too low. The layer's copies are spectators, and whatever the equation names is added to them. Every structure has that same count, which stay whole on the slab but are arranged anew, and its energy is taken against the layer alone, as its own search arranged it, which needn't be the lowest way. What is added can squeeze the spectators into the rest of a small cell, which can cost more than on a wide face at this coverage. Only a metal atom that is added, bare or in a complex, may bond to spectators, and not if one of its ligands is their like. Any other bond to one counts as another species, and so as another step. Whether such a layer would form, or last at a process's temperature, isn't tested here. Each reactant and product is at its lowest found, in a cell of its own with the whole layer. But Ir(CH2CHCHCH2)(Cp)* was sought by landing the free molecule, so a lower form may lie behind a barrier. A path may pass through such a form, and the values still count from the given one.", "the_layer_alone_in_rev-vdW-DF2": {"copies_by_their_bonds": {"O to 3 Ir": 12}}, "search": "The learned potential PET-MAD began 64 scans, and refined the lowest. DFT tried 2 of its lowest paths, and a lower one may exist. Moves between sites, of the spectators too, are taken to be faster than the step.", "known_errors": ["Against 15 barriers of small molecules on Ru, Rh, Ir and NiAl, derived from measurements (three are those of functionals that match molecular beams, one of them RPBE), the mean absolute error was 0.41 eV (46% of the mean size) in rev-vdW-DF2, 0.50 (55%) in r²SCAN+rVV10, 0.35 (39%) in optB88-vdW and 0.16 (18%) in RPBE. On average rev-vdW-DF2 put the 7 from the gas 0.56 eV (77%) too low, the 5 splittings on the surface 0.29 eV (31%) too low and the 3 recombinations 0.28 eV (22%) too high. In rev-vdW-DF2, 29 differences between them of over 0.2 eV (0.87 on average) were 58% off, and 86% had the right sign. So rev-vdW-DF2 missed our pass mark (0.2 eV and 25%, with differences under 50% off and 85% right in sign). RPBE met it. Trends between faces are barely tested. No measured case had a halogen, a precursor or a large ligand, or was on Mo or a silicide.", "In all 26 whole reactions that were checked against tabulated enthalpies (of metal halides, carbonyls and RuO₄), all four methods put the way from the gaseous precursor to the film too far uphill, by a mean 1.6 to 1.9 eV a molecule (47% to 57% of the mean size). Their spread doesn't show this error, and how it's shared among the steps is unknown.", "That check is of clean faces. Among spectators only two values were checked, water's binding among O on Ru and CO's barrier to burning among O on Rh (with 0.44 of a layer, against the measured 0.5), and the mean absolute error was 0.18 eV (20% of the mean size) in rev-vdW-DF2, 0.33 (37%) in r²SCAN+rVV10, 0.18 (21%) in optB88-vdW and 0.27 (30%) in RPBE. These are too few for a pass.", "A lower arrangement may exist. A fragment that is no step's reactant has seldom had such a start.", "Of 161 random states and tops on covered faces, a search twice as long from another seed found one lower by over 0.1 eV for 29 (18%), by 1.12 eV at most, and only a higher one for 25. It found one for 1 of the 2 that had none.", "In 14 random cases with no spin in the narrower cells, VASP's r²SCAN+rVV10 gave the saddles' heights over their two ends within 0.008 eV of this program's on average (1.0% of their mean size), and 0.04 eV at worst."], "outcome": "On the lowest proposed path DFT couldn't converge this step's saddle, so the barrier is only an estimate, which may be too high or too low. The top is no stationary point: DFT relaxed it with its reacting coordinates held where PET-MAD's path was highest, and with springs on any other bond within the adsorbate that was about to part. Its distances from the slab were held too, as a first relaxation slid away from that point or was otherwise unsound. ", "in_rev-vdW-DF2": {"apart": {"Ir(CH2CHCHCH2)(Cp)*": "C to 1 Ir", "O*": "O to 3 Ir"}, "at_the_top": {"bonds_to_the_slab_Å": {"Ir1–Ir(s)": [2.7, 2.71, 2.98], "O22–Ir(s)": [2.13]}, "own_bonds_Å": {"C2–C5": 1.45, "C5–C7": 1.49, "C7–C9": 1.34, "Ir1–C12": 2.15, "Ir1–C14": 2.15, "C12–C14": 1.44, "Ir1–C16": 2.17, "C14–C16": 1.44, "Ir1–C18": 2.17, "C16–C18": 1.44, "Ir1–C20": 2.18, "C12–C20": 1.44, "C18–C20": 1.44, "Ir1–O22": 2.09, "C5–O22": 1.56}, "bader_charge_e": 0.52, "bader_charges_e": {"Ir1": 0.64, "C2": -0.08, "C5": 0.32, "C7": 0.02, "C9": -0.01, "C12": -0.04, "C14": -0.08, "C16": -0.06, "C18": -0.08, "C20": -0.08, "O22": -0.84}, "work_function_eV": {"the_layer_alone": 6.26, "with_it": 4.74}, "moment_of_the_cell_μB": 0.66, "wavenumbers_cm-1": "57i 29 58 65 82 107 110 150 158 177 202 243 253 330 339 355 370 383 409 446 504 549 550 569 662 734 798 801 823 835 847 863 905 912 914 984 988 998 1003 1040 1043 1052 1095 1130 1184 1235 1280 1319 1323 1332 1383 1390 1398 1432 1628 2879 3053 3065 3080 3135 3141 3146 3149 3156 3167 3189", "to_the_nearest_spectators_Å": ["H3–O(l) 2.20", "C7–O(l) 2.35", "H15–O(l) 2.88"]}}, "notes": ["Some of the clean face's values are from a cell of another width.", "The clean face's top is no saddle.", "The two faces' tops are bound in unlike ways, so their difference includes a change of path."], "run_times": ["a search for a fragment's layers with the learned potential PET-MAD (179 atoms): 2,130 s on 16 vCPUs (AMD EPYC).", "anneals by molecular dynamics, and relaxations with a learned potential, and not DFT (162 atoms): 146 s on one shared H100.", "relaxations with a learned potential, and not DFT (162 atoms): 1 s on one shared H100.", "rev-vdW-DF2 relaxation of a slab in our DFT code, 4 runs (162 atoms): 179 to 242 s each on 16 vCPUs (AMD EPYC).", "a run of our DFT code that needed more memory, 3 runs (162 to 184 atoms): 199 to 7,942 s each on 16 vCPUs (AMD EPYC).", "rev-vdW-DF2 single point on a slab in our DFT code, with a search for lower electronic states, 3 runs (162 to 184 atoms): 723 to 1,024 s each on 32 vCPUs (AMD EPYC, Intel Xeon).", "a search for a fragment's poses with the learned potential PET-MAD (171 atoms): 1,483 s on 16 vCPUs (Intel Xeon).", "a search for a step's saddles with the learned potential PET-MAD, 2 runs (172 to 184 atoms): 10,189 to 10,292 s each on 16 vCPUs (AMD EPYC).", "a search for a fragment's poses among spectators with the learned potential PET-MAD (183 atoms): 554 s on 16 vCPUs (Intel Xeon).", "rev-vdW-DF2 search for a saddle and its ends in our DFT code, with the learned potential PET-MAD choosing the steps (184 atoms): 38,632 s on 32 vCPUs (Intel Xeon).", "r²SCAN+rVV10 single point on a slab in our DFT code, with a search for lower electronic states (162 atoms): 968 s on 16 vCPUs (AMD EPYC).", "optB88-vdW single point on a slab in our DFT code, with a search for lower electronic states (162 atoms): 267 s on 16 vCPUs (AMD EPYC).", "RPBE single point on a slab in our DFT code, with a search for lower electronic states (162 atoms): 201 s on 16 vCPUs (AMD EPYC).", "rev-vdW-DF2 single point on a slab in our DFT code, with a search for lower electronic states (162 atoms): 91 s on 16 vCPUs (AMD EPYC).", "rev-vdW-DF2 relaxation of a held top in our DFT code, with the learned potential PET-MAD choosing the steps (184 atoms): 1,526 s on 16 vCPUs (Intel Xeon).", "r²SCAN+rVV10 single point on a slab in our DFT code, with a search for lower electronic states (184 atoms): 959 s on 32 vCPUs (AMD EPYC).", "optB88-vdW single point on a slab in our DFT code, with a search for lower electronic states (184 atoms): 1,014 s on 32 vCPUs (Intel Xeon).", "RPBE single point on a slab in our DFT code, with a search for lower electronic states (184 atoms): 967 s on 32 vCPUs (Intel Xeon).", "rev-vdW-DF2 force constants of an adsorbate by finite differences in our DFT code, 4 runs (184 atoms): 5,400 to 6,789 s each on 16 vCPUs (Intel Xeon)."]}